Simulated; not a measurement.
{"formula": "TaRhIrPd", "space_group": "Pmmm", "property": "electric field gradients and quadrupole couplings", "method": {"name": "r²SCAN", "program": "our DFT code", "known_error": "These runs use's own PAW data, which differ from the ground state's."}, "notes": ["The gradients are for atoms at rest. Vzz is the tensor's principal value of largest size. A coupling is the size of eQVzz/h, for the isotope's tabulated quadrupole moment Q (Stone, IAEA, INDC(NDS)-0833, 2021).", "Spin–orbit coupling is left out, which can move the gradients at and beside Ta and Ir. In our tests it moved some heavy elements' by next to nothing, and Bi's in Bi₂Se₃ by over half."], "caution": "Some of these results are doubtful; see the notes after them.", "structure": {"cell": {"a": 3.795, "b": 3.939, "c": 3.96}, "sites": [["Ta", "1a", 0, 0, 0], ["Rh", "1d", 0.5, 0, 0.5], ["Ir", "1f", 0.5, 0.5, 0], ["Pd", "1g", 0, 0.5, 0.5]], "relaxed_in": "r²SCAN", "starting_structure": "a calculated one from the Alexandria database"}, "values": {"sites": {"Ta": {"Vzz_1e21_V_per_m2": 4.93, "asymmetry": 0.73, "isotope": "181Ta", "quadrupole_coupling_size_MHz": 378, "highest_NQR_line_MHz": 76.3}, "Rh": {"Vzz_1e21_V_per_m2": -3.57, "asymmetry": 0.78}, "Ir": {"Vzz_1e21_V_per_m2": 8.0, "asymmetry": 0.84, "Vzz_axis": "along a", "isotope": "191Ir", "quadrupole_coupling_size_MHz": 158, "highest_NQR_line_MHz": 87.7}, "Pd": {"Vzz_1e21_V_per_m2": -3.16, "asymmetry": 0.06, "isotope": "105Pd", "quadrupole_coupling_size_MHz": 50.4, "highest_NQR_line_MHz": 15.1}}}, "ground_state": {"method": "r²SCAN", "program": "our DFT code", "energy_above_hull_meV_per_atom": 68, "magnetic_order": "none"}, "notes_on_the_results": {"notes": ["By Löwdin's projections in our DFT code, Ir's d orbitals hold 7.98 electrons, and dxy + dx²−y² − (dxz + dyz)/2 − dz² is −0.02, with z along the axis of Vzz. These counts move charge from anions to cations, so they compare only between sites with like neighbours, and to about 0.03 electron. A positive imbalance makes Vzz more positive, but uneven p orbitals, which aren't counted, often outweigh it.", "The gradient at Pd is what is left of large parts that cancel. In our repeats of gradients over 0.3 × 10²¹ V/m² that passed our other checks, our DFT code's and VASP's sizes differed by over a quarter at 3 of 36 sites of Pd.", "The gradient at Ir is less sure than the known error says.", "At Ta, Rh and Pd, a coarser mesh of k-points may change the gradient by up to a quarter, or by 0.04 × 10²¹ V/m² where it is small.", "Where the asymmetry is near 1, Vzz's sign and axis say little."]}, "run_times": {"this_property": ["Our DFT code, r²SCAN single point with electric field gradients (4 atoms, 16,800 k-points): 5.8 min on 4 vCPUs (Intel Xeon).", "Our DFT code, r²SCAN single point with electric field gradients on a coarser k-mesh as a check (4 atoms, 6,656 k-points): 2.2 min on 4 vCPUs (Intel Xeon).", "Our DFT code, r²SCAN single point (4 atoms, 3,456 k-points): 56 s on 4 vCPUs (AMD EPYC).", "Together these used 36 vCPU-minutes."]}}